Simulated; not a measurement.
{"formula": "La3TcO7", "space_group": "Cmcm", "property": "band gap", "method": {"name": "HSE06, without phonons or spin–orbit coupling", "program": "dft", "known_error": "In our one test on a magnet of a 4d or 5d metal HSE06's gap was about 2 eV wider than the measured one, and in 44 magnetic insulators of 3d metals it missed by 0.7 eV on average."}, "notes": ["Coordinates of k are in the reciprocal axes of the conventional cell.", "The remaining notes are on the crystal's structure and ground state.", "r²SCAN can choose the wrong magnetic order, or give one to a crystal that really has none."], "caution": "Some of these results are doubtful; see the notes after them.", "structure": {"cell": {"a": 11.15, "b": 7.433, "c": 7.728}, "sites": [["La", "4a", 0, 0, 0], ["La", "8g", 0.2189, 0.3148, 0.25], ["Tc", "4b", 0, 0.5, 0], ["O", "4c", 0, 0.4247, 0.25], ["O", "8g", 0.1299, 0.0295, 0.25], ["O", "16h", 0.1232, 0.3181, 0.5393]], "relaxed_in": "r²SCAN", "starting_structure": "a guess, made by putting other elements into another crystal's structure, and relaxing or resizing it with learned potentials"}, "values": {"band_gap_eV": 1.63, "gap_type": "indirect", "valence_top_at": "zone-boundary point k = (1, 0, 0)", "conduction_bottom_at": "Γ", "least_direct_gap_eV": 1.67, "least_direct_gap_at": "zone-boundary point k = (1, 0, 0)"}, "ground_state": {"method": "r²SCAN", "program": "dft", "energy_above_hull_meV_per_atom": 6, "band_gap_eV": 0.34, "magnetic_order": "antiferromagnetic"}, "notes_on_the_results": {"notes": ["HSE06 can hold up moments and open a false gap in a compound of a 4d or 5d metal that is really a metal, as many ruthenates and molybdates are."]}, "run_times": {"this_property": ["HSE06 single point with band energies (22 atoms, 3×3×3 k-mesh, bands at 5 k-points, spin-polarised): 91 s on 16 vCPUs (Intel Xeon)."]}}